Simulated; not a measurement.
{"formula": "TlAgUTe3", "space_group": "Cmcm", "property": "magnetic ground state among collinear orders", "method": {"name": "r²SCAN+rVV10", "program": "dft", "known_error": "On compounds of Ce, Yb and the actinides in our tests, it told rightly whether a magnet has a net moment or is an antiferromagnet in 29 of 41, and gave moments to 30 of 43 that have no magnetic order. Its competing phases and elements may have used any of our builds. Put on one zero, their energies agreed within 0.13 meV per atom in nine of ten, but about one magnetic run in fifty ended in another state."}, "notes": ["The moments are spins alone, and a site's is that within a sphere whose radius is about 0.4 of its atom's shortest bond.", "A label such as Te2 counts that element's sites, in the structure's order.", "The values with spin–orbit coupling rest on a further run, with no atom moved and the spins started along c. All the others leave it out. A small change in an actinide's spin doesn't show that the coupling matters little.", "A partly filled 5f shell has several states in r²SCAN, and a calculation can end in one that is up to 0.1 eV per atom above the lowest, with another gap and another ranking of the magnetic orders. In our tests, r²SCAN's volumes for metals with moments on uranium ran from 4% too small to 7% too large.", "The moments on uranium are the spins alone, without the orbital moment, which opposes the spin and is usually as large or larger. The real moments on uranium, and their order, may be quite different, and in many such metals they vanish.", "The fillings of the 5f orbitals in these states weren't compared, so some of the difference between them may not be a coupling of the spins.", "DFT can miss strong correlation in the 5f bands of uranium, so the real states at the Fermi level may be quite different.", "r²SCAN+rVV10 can give a metal moments that are too large, or that the real one lacks, and can choose the wrong order."], "caution": "Some of these results are doubtful; see the notes after them.", "structure": {"cell": {"a": 4.404, "b": 15.089, "c": 11.399}, "sites": [["Tl", "4c", 0, 0.2413, 0.25], ["Ag", "4c", 0, 0.5362, 0.25], ["U", "4a", 0, 0, 0], ["Te", "4c", 0, 0.9208, 0.25], ["Te", "8f", 0, 0.362, 0.5482]], "relaxed_in": "r²SCAN+rVV10", "starting_structure": "a calculated one from the Open Quantum Materials Database"}, "values": {"magnetic_order": "antiferromagnetic", "kind_of_order_is_decided_in_this_method": true, "net_moment_μB_per_formula_unit": 0.0, "site_moments_μB": {"U": [2.25, -2.25], "Te2": [0.07, -0.07]}, "with_spin_orbit": {"sizes_of_spin_moments_μB": {"U": 2.1}}, "without_it_on_the_same_k_points": {"sizes_of_spin_moments_μB": {"U": 2.26}}, "list_of_orders": [{"order": "spins opposed in none of the U–U pairs at 4.38 Å, all at 5.68 Å and all at 7.90 Å", "energy_meV_per_magnetic_atom": -23}, {"order": "the ground state's order (spins opposed in none of the U–U pairs at 4.38 Å, all at 5.68 Å and none at 7.90 Å)", "energy_meV_per_magnetic_atom": -23}, {"order": "spins opposed in all of the U–U pairs at 4.38 Å, none at 5.68 Å and half at 7.90 Å", "energy_meV_per_magnetic_atom": -15.9}, {"order": "spins opposed in all of the U–U pairs at 4.38 Å, half at 5.68 Å and half at 7.90 Å", "energy_meV_per_magnetic_atom": -13.4}, {"order": "parallel spins", "energy_meV_per_magnetic_atom": 0}]}, "ground_state": {"method": "r²SCAN+rVV10", "program": "dft", "energy_above_hull_meV_per_atom": 0}, "notes_on_the_results": {"notes": ["By their coarse meshes of k-points, the list's energies can be several meV off.", "Spins are parallel out to 4.40 Å, and opposed in all of the U–U pairs at 5.70 Å and in all at 7.20 Å. The spins form alternating (001) layers, 5.7 Å apart.", "This is the lowest state found from ten collinear starts. The list's distances and energies, per U, are from rougher runs with fewer k-points, on the structure relaxed from parallel spins. With the two compared states relaxed and with the full k-points, this state lies 25 meV per U below parallel spins. The order that is lowest in the list has no final run to set against this one, so the pattern of the opposed spins is in doubt. The list leaves out further states, from −11.2 up."]}}